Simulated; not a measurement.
{"formula": "W2MoSe2S4", "space_group": "P3m1", "property": "effective masses", "method": {"name": "r²SCAN+rVV10 without spin–orbit coupling or phonons, as the bare bands' conductivity masses, averaged over each edge's carriers at 300 K", "program": "The DFT code and BoltzTraP2 26.3.1", "known_error": "In our tests against HSE06 with spin–orbit coupling, r²SCAN's mean masses were 8% off for the electrons of 12 semiconductors and 13% off for the holes of nine, which were mostly too light."}, "notes": ["A carrier's mass is the harmonic mean over directions.", "The distance to the next band is the least at one k-point, among the states within 0.1 eV of the edge.", "Spin–orbit coupling on its heavy atoms can change the masses markedly.", "Values are capped at 50 mₑ. A heavier mass is only rough, and the interpolation's noise can make it far too light.", "The remaining notes are on the crystal's structure and ground state.", "With spin–orbit coupling a gap in r²SCAN+rVV10 is usually too narrow, so it needn't be nearer the real one than the gap without."], "caution": "The crystal's structure or ground state is in some doubt; see the notes after the results.", "structure": {"cell": {"a": 3.212, "c": 19.625}, "sites": [["W", "1a", 0, 0, 0], ["W", "1a", 0, 0, 0.3575], ["Mo", "1b", "1/3", "2/3", 0.6734], ["Se", "1b", "1/3", "2/3", 0.0865], ["Se", "1b", "1/3", "2/3", 0.9135], ["S", "1a", 0, 0, 0.5948], ["S", "1a", 0, 0, 0.752], ["S", "1b", "1/3", "2/3", 0.2786], ["S", "1b", "1/3", "2/3", 0.4364]], "relaxed_in": "r²SCAN+rVV10", "starting_structure": "a calculated one from the Alexandria database"}, "values": {"electron_mass_mₑ": 0.66, "electron_masses_by_direction_mₑ": {"in the ab plane": 0.44, "along c": "over 50"}, "electron_density_of_states_mass_mₑ": 1.5, "effective_density_of_conduction_states_at_300_K_per_cm3": 4.6e+19, "conduction_bottom_at": "K", "distance_to_the_next_conduction_band_eV": 0.33, "hole_mass_mₑ": 0.79, "hole_masses_by_direction_mₑ": {"in the ab plane": 0.54, "along c": 9.8}, "hole_density_of_states_mass_mₑ": 1.8, "effective_density_of_valence_states_at_300_K_per_cm3": 5.9e+19, "valence_top_at": "H", "distance_to_the_next_valence_band_eV": 0.13}, "ground_state": {"method": "r²SCAN+rVV10", "program": "dft", "energy_above_hull_meV_per_atom": 41, "magnetic_order": "none"}, "notes_on_the_results": {"notes": ["The conduction band comes within 0.02 eV of its bottom at H too.", "Electrons, whose edge lies at K: 0.44 mₑ in the ab plane and over 100000 along c, with a harmonic mean of 0.66. Their band comes within 0.02 eV of that edge at H, where the gap counts as direct. Their density-of-states mass, with all bands and valleys, is 1.51 mₑ. At the edge's own wavevector, the next band lies 0.33 eV higher. Among the states within 0.1 eV of the edge, that vertical distance is no smaller.", "The remaining notes are on the crystal's structure and ground state.", "Another structure of this formula, one from the Materials Project in space group P-6m2, lies 6 meV per atom below the crystal.", "At its size, the gap in r²SCAN+rVV10 is typically 20 to 40% too narrow, by our tests, and can be under half the real one."]}, "run_times": {"this_property": ["r²SCAN+rVV10 single point with band energies (9 atoms, 200 k-points, bands at 48 k-points): 15 s on 4 vCPUs (AMD EPYC).", "r²SCAN+rVV10 single point with band energies, 4 runs (9 atoms, 200 k-points): from 10 s (bands at 123 k-points) to 17 s (bands at 320 k-points) on 16 vCPUs (AMD EPYC), summing to 53 s.", "BoltzTraP2, band interpolation and Boltzmann transport (9 atoms, 4 bands, 282 irreducible k-points): 5 s on 4 vCPUs (Intel Xeon).", "Together these used 15 vCPU-minutes."]}}